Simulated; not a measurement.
{"material": "I4/mmm HfH₂(101) on P6₃/mmc Ti₂AlN(0001)", "family": "joints between two conductors", "design": {"substrate": "Ti2AlN", "film": "HfH2", "fit": 1}, "method": "One abrupt interface between two stoichiometric slabs in vacuum, at 0 K, with the film strained to the substrate. Indices are on the axes of each space group's standard setting. Each crystal was relaxed beforehand in r²SCAN+rVV10 in VASP. The learned potential PET-MAD ranked its faces and endings, and with D3 chose the arrangement, and but for magnetic metals and some other magnets set the film's thinning and inner displacements and each slab's far face, which DFT holds as they are. r²SCAN+rVV10 in our DFT code (PAW, 480 eV, dipole correction) relaxed up to 6 Å on each side of the interface, and the same atoms of each slab alone, for up to three pairs of endings. The values are those of the pair with the highest work of separation less the cost of its two cuts, which is the potential's less what the bare slabs gain in DFT.", "check_against_measurements": {"summary": "The works were compared with published values for 30 pairs. The 6 pairs of solid elements, whose values rest on estimated surface energies, were 0.27 J/m² off (root mean square), but the 24 of a metal on a carbide, nitride or boride, mostly measured as liquid drops and then raised by 28% (the median by which the solid metals' calculated surface energies exceed their liquids' measured surface tensions), were 1.3 J/m² too high on average, and their differences hardly beat predicting none (1.15 against 1.26 J/m²). The work functions of 41 faces, nearly all of elements, were 0.31 eV off, and 0.11 eV too low on average. Works between other compounds, and the distance, are unchecked. About a fifth of the library was added after this comparison: most of its magnets, ordered alloys and semimetals, every crystal of over 24 atoms, and those with Pr, Nd or a noble gas.", "properties": {"work of separation": {"bar": "missed, with an error in a change of 1.18 J/m², against a bar of 0.45 and 1.44 for predicting no change", "least_change_taken_as_resolved": "1.45 J/m²"}, "contact potential": {"bar": "missed, with an error in a change of 0.41 eV, against a bar of 0.30 and 0.82 for predicting no change", "least_change_taken_as_resolved": "0.45 eV"}}}, "warnings": ["Nothing tests how far the two crystals would react in time, or whether this interface could be grown. Other faces, endings or oxygen contents can give very different values."], "substrate": {"formula": "Ti2AlN", "space_group": "P6_3/mmc", "lattice_lengths_A": [2.975, 2.975, 13.605], "face": "(0001)", "cells_in_the_ending": 1, "outer_planes_before_relaxing": "Ti, N at 1.2 Å, Ti at 2.3 Å", "on_the_relaxed_bare_face": "each element's outermost atom lies at a depth of 0.0 Å for Ti, 1.1 Å for N and 4.5 Å for Al", "bare_work_function_eV": 4.88}, "film": {"formula": "HfH2", "space_group": "I4/mmm", "lattice_lengths_A": [3.45, 3.45, 4.309], "face": "(101)", "cells_in_the_ending": 1, "outer_planes_before_relaxing": "H, Hf at 0.7 Å, H at 1.3 Å, H at 2.7 Å", "on_the_relaxed_bare_face": "each element's outermost atom lies at a depth of 0.0 Å for H and 0.9 Å for Hf", "note": "The lattice lengths are the unstrained crystal's, and the bare levels the strained film's.", "bare_work_function_eV": 3.77}, "fit": "8 cells of HfH₂(101) on 10 of Ti₂AlN(0001), with [1-3-1] along [11-20], in 76.7 Å² and 176 atoms; the film is strained by +2.9% and −2.2% in the plane and +0.1% along its normal", "values": {"work_of_separation_J_per_m2": 3.59, "shortest_distance_across_A": 1.95, "contact_potential_eV": -1.11}, "standard_errors": {}, "definitions": {"work_of_separation_J_per_m2": "The energy to part the interface into two relaxed slabs, with the film still strained.", "shortest_distance_across_A": "The shortest distance between an atom of the substrate and one of the film.", "contact_potential_eV": "The film's work function less the substrate's, on the bare faces that join."}, "search": ["the learned potential PET-MAD, with D3's dispersion, relaxed 32 placings of 2 pairs of endings, and has a work of separation of 3.90 J/m² for this one", "Ti₂AlN ends, before relaxing and in one cell of its face, in Ti, N at 1.2 Å, Ti at 2.3 Å", "HfH₂ ends, before relaxing and in one cell of its face, in H, Hf at 0.7 Å, H at 1.3 Å, H at 2.7 Å"], "other_endings": ["in the same DFT with Ti₂AlN ending in Al, Ti at 2.2 Å, which ranks 1.37 J/m² behind: contact potential −0.27 eV and work of separation 2.24 J/m², with a bare work function of 4.04 eV for Ti₂AlN and H–Al nearest across (its joined cell's furthest atom, of Al, moved 0.30 Å)"], "bonding": "shortest distance across 1.95 Å (H–Ti, the film's atom first); contacts within 1.17 times their covalent radii and 0.7 Å of both atoms' shortest: H–Ti 10.4 per nm² at 1.95–2.10 Å, Hf–Ti 5.2 per nm² at 2.75–3.31 Å", "structure": {"cell_A": [[-5.95, 0.0, 0.0], [-1.488, -12.883, 0.0], [0.0, 0.0, 36.0]], "symbols": "Al Ti N Ti Al Ti N Ti Al Ti N Ti Al Ti N Ti Al Ti N Ti Al Ti N Ti Al Ti N Ti Al Ti N Ti Al Ti N Ti Al Ti N Ti Al Ti N Ti Al Ti N Ti Al Ti N Ti Al Ti N Ti Al Ti N Ti Al Ti N Ti Al Ti N Ti Al Ti N Ti Al Ti N Ti Al Ti N Ti H Hf H H Hf H H Hf H H Hf H H Hf H H Hf H H Hf H H Hf H H Hf H H Hf H H Hf H H Hf H H Hf H H Hf H H Hf H H Hf H H Hf H H Hf H H Hf H H Hf H H Hf H H Hf H H Hf H H Hf H H Hf H H Hf H H Hf H H Hf H H Hf H H Hf H H Hf H H Hf H", "substrate_atoms": 80, "positions_from_the_learned_potential_A": [[-5.95, -8.59, 6.56], [-4.46, -9.45, 8.79], [-5.95, -10.31, 9.96], [-5.95, -8.59, 11.12], [-4.46, -9.45, 13.32], [-5.94, -8.59, 15.54], [-5.99, -10.32, 16.7], [-4.52, -9.52, 17.87], [-2.97, -8.59, 6.56], [-1.49, -9.45, 8.79], [-2.98, -10.31, 9.96], [-2.98, -8.59, 11.12], [-1.49, -9.45, 13.32], [-2.97, -8.59, 15.54], [-2.99, -10.31, 16.71], [-1.53, -9.38, 17.8], [-4.46, -6.01, 6.56], [-2.98, -6.87, 8.79], [-4.46, -7.73, 9.96], [-4.46, -6.01, 11.12], [-2.98, -6.87, 13.32], [-4.46, -6.02, 15.54], [-4.43, -7.76, 16.68], [-2.94, -6.87, 17.83], [-5.95, -3.44, 6.56], [-4.46, -4.3, 8.79], [-5.95, -5.15, 9.96], [-5.95, -3.44, 11.12], [-4.46, -4.29, 13.32], [-5.96, -3.44, 15.56], [-5.95, -5.15, 16.73], [-4.47, -4.24, 17.86], [-1.49, -6.01, 6.56], [-5.95, -6.87, 8.79], [-1.49, -7.73, 9.96], [-1.49, -6.01, 11.12], [-5.95, -6.87, 13.32], [-1.48, -6.0, 15.54], [-1.46, -7.7, 16.68], [-5.85, -6.88, 17.82], [-2.97, -3.44, 6.56], [-1.49, -4.3, 8.79], [-2.98, -5.15, 9.96], [-2.98, -3.44, 11.12], [-1.49, -4.29, 13.32], [-2.98, -3.46, 15.53], [-2.99, -5.16, 16.68], [-1.54, -4.36, 17.93], [-4.46, -0.86, 6.56], [-2.98, -1.72, 8.79], [-4.46, -2.58, 9.96], [-4.46, -0.86, 11.12], [-2.98, -1.72, 13.32], [-4.48, -0.85, 15.52], [-4.47, -2.56, 16.67], [-2.96, -1.7, 17.69], [-1.49, -0.86, 6.56], [-5.95, -1.72, 8.79], [-1.49, -2.58, 9.96], [-1.49, -0.86, 11.12], [-5.95, -1.72, 13.32], [-1.48, -0.86, 15.53], [-1.49, -2.61, 16.71], [-5.97, -1.75, 17.87], [-4.46, -11.17, 6.56], [-2.98, -12.02, 8.79], [-4.46, -12.88, 9.96], [-4.46, -11.16, 11.12], [-2.98, -12.02, 13.32], [-4.47, -11.17, 15.55], [-4.46, -12.86, 16.68], [-2.93, -12.02, 17.87], [-1.49, -11.17, 6.56], [-5.95, -12.02, 8.79], [-1.49, -12.88, 9.96], [-1.49, -11.16, 11.12], [-5.95, -12.02, 13.32], [-1.49, -11.17, 15.55], [-5.95, -0.02, 16.68], [-5.96, -12.06, 17.9], [-5.86, -12.58, 29.44], [-6.7, -10.91, 28.62], [-3.65, -1.13, 27.95], [-6.81, -10.69, 26.61], [-3.76, -0.93, 25.88], [-6.09, -12.11, 25.21], [-3.83, -0.76, 23.87], [-6.17, -11.93, 23.21], [-7.02, -10.24, 22.51], [-6.22, -11.82, 21.21], [-4.31, -11.7, 20.45], [-4.04, -0.29, 19.58], [-4.74, -2.92, 29.44], [-5.58, -1.25, 28.62], [-4.02, -4.35, 27.95], [-5.69, -1.03, 26.61], [-4.13, -4.15, 25.88], [-4.97, -2.45, 25.21], [-4.21, -3.99, 23.87], [-5.05, -2.28, 23.2], [-5.9, -0.59, 22.54], [-5.09, -2.11, 21.19], [-3.22, -2.08, 20.42], [-4.42, -3.66, 19.73], [-1.58, -1.31, 29.44], [-3.91, -12.52, 28.62], [-0.86, -2.74, 27.95], [-4.02, -12.3, 26.61], [-0.97, -2.54, 25.88], [-1.81, -0.84, 25.21], [-1.04, -2.38, 23.87], [-1.89, -0.68, 23.19], [-4.21, -11.86, 22.51], [-1.99, -0.56, 21.14], [-5.96, -0.4, 20.48], [-1.04, -1.93, 19.58], [-5.11, -6.14, 29.44], [-5.95, -4.47, 28.62], [-4.4, -7.58, 27.95], [-6.06, -4.25, 26.61], [-4.5, -7.37, 25.88], [-5.35, -5.67, 25.21], [-4.58, -7.21, 23.87], [-5.44, -5.51, 23.2], [-6.28, -3.81, 22.53], [-5.54, -5.39, 21.16], [-3.57, -5.31, 20.44], [-4.91, -6.84, 19.62], [-1.95, -4.53, 29.44], [-2.79, -2.86, 28.62], [-1.24, -5.96, 27.95], [-2.9, -2.64, 26.61], [-1.34, -5.76, 25.88], [-2.19, -4.06, 25.21], [-1.43, -5.59, 23.87], [-2.27, -3.89, 23.2], [-3.1, -2.19, 22.5], [-2.35, -3.74, 21.17], [-6.32, -3.61, 20.48], [-1.59, -5.09, 19.75], [-5.49, -9.36, 29.44], [-6.32, -7.69, 28.62], [-4.77, -10.8, 27.95], [-6.43, -7.47, 26.61], [-4.87, -10.59, 25.88], [-5.72, -8.89, 25.21], [-4.95, -10.42, 23.87], [-5.8, -8.72, 23.2], [-6.63, -7.03, 22.51], [-5.88, -8.57, 21.16], [-3.9, -8.43, 20.44], [-5.02, -9.96, 19.72], [-2.32, -7.75, 29.44], [-3.16, -6.08, 28.62], [-1.61, -9.19, 27.95], [-3.27, -5.86, 26.61], [-1.71, -8.98, 25.88], [-2.56, -7.28, 25.21], [-1.79, -8.81, 23.86], [-2.64, -7.11, 23.19], [-3.5, -5.41, 22.51], [-2.74, -6.96, 21.19], [-0.88, -6.89, 20.43], [-1.94, -8.53, 19.6], [-2.7, -10.97, 29.44], [-3.53, -9.3, 28.62], [-1.98, -12.41, 27.95], [-3.64, -9.08, 26.61], [-2.08, -12.2, 25.88], [-2.93, -10.5, 25.21], [-2.16, -12.04, 23.87], [-3.01, -10.33, 23.2], [-3.86, -8.65, 22.51], [-3.04, -10.17, 21.16], [-7.02, -10.16, 20.45], [-2.42, -11.68, 19.72]], "relaxed_positions_A": [[-5.95, -8.59, 6.56], [-4.46, -9.45, 8.79], [-5.95, -10.31, 9.96], [-5.95, -8.59, 11.12], [-4.46, -9.45, 13.32], [-5.94, -8.59, 15.56], [-5.98, -10.32, 16.73], [-4.5, -9.53, 17.9], [-2.97, -8.59, 6.56], [-1.49, -9.45, 8.79], [-2.98, -10.31, 9.96], [-2.98, -8.59, 11.12], [-1.49, -9.45, 13.32], [-2.97, -8.59, 15.55], [-2.98, -10.31, 16.74], [-1.53, -9.37, 17.83], [-4.46, -6.01, 6.56], [-2.98, -6.87, 8.79], [-4.46, -7.73, 9.96], [-4.46, -6.01, 11.12], [-2.98, -6.87, 13.32], [-4.46, -6.01, 15.56], [-4.43, -7.76, 16.71], [-2.95, -6.87, 17.87], [-5.95, -3.44, 6.56], [-4.46, -4.3, 8.79], [-5.95, -5.15, 9.96], [-5.95, -3.44, 11.12], [-4.46, -4.29, 13.32], [-5.95, -3.43, 15.57], [-5.94, -5.14, 16.74], [-4.48, -4.23, 17.9], [-1.49, -6.01, 6.56], [-5.95, -6.87, 8.79], [-1.49, -7.73, 9.96], [-1.49, -6.01, 11.12], [-5.95, -6.87, 13.32], [-1.47, -6.0, 15.56], [-1.46, -7.69, 16.7], [-5.84, -6.86, 17.87], [-2.97, -3.44, 6.56], [-1.49, -4.3, 8.79], [-2.98, -5.15, 9.96], [-2.98, -3.44, 11.12], [-1.49, -4.29, 13.32], [-2.97, -3.45, 15.55], [-2.98, -5.15, 16.7], [-1.53, -4.37, 17.95], [-4.46, -0.86, 6.56], [-2.98, -1.72, 8.79], [-4.46, -2.58, 9.96], [-4.46, -0.86, 11.12], [-2.98, -1.72, 13.32], [-4.46, -0.85, 15.55], [-4.46, -2.56, 16.7], [-2.95, -1.68, 17.74], [-1.49, -0.86, 6.56], [-5.95, -1.72, 8.79], [-1.49, -2.58, 9.96], [-1.49, -0.86, 11.12], [-5.95, -1.72, 13.32], [-1.48, -0.86, 15.55], [-1.48, -2.61, 16.72], [-5.97, -1.76, 17.9], [-4.46, -11.17, 6.56], [-2.98, -12.02, 8.79], [-4.46, -12.88, 9.96], [-4.46, -11.16, 11.12], [-2.98, -12.02, 13.32], [-4.47, -11.16, 15.57], [-4.46, -12.84, 16.72], [-2.91, -12.02, 17.92], [-1.49, -11.17, 6.56], [-5.95, -12.02, 8.79], [-1.49, -12.88, 9.96], [-1.49, -11.16, 11.12], [-5.95, -12.02, 13.32], [-1.49, -11.17, 15.57], [-5.94, -0.01, 16.69], [-5.96, -12.05, 17.95], [-5.84, -12.64, 29.47], [-6.67, -10.98, 28.66], [-3.63, -1.2, 27.98], [-6.78, -10.75, 26.64], [-3.73, -1.0, 25.91], [-6.07, -12.17, 25.25], [-3.83, -0.78, 23.89], [-6.19, -11.93, 23.24], [-7.03, -10.25, 22.54], [-6.22, -11.84, 21.24], [-4.33, -11.7, 20.5], [-4.02, -0.32, 19.64], [-4.72, -2.98, 29.47], [-5.56, -1.32, 28.66], [-4.0, -4.42, 27.98], [-5.67, -1.09, 26.64], [-4.11, -4.22, 25.91], [-4.95, -2.51, 25.25], [-4.22, -4.01, 23.89], [-5.06, -2.29, 23.22], [-5.9, -0.59, 22.55], [-5.1, -2.12, 21.19], [-3.23, -2.11, 20.44], [-4.43, -3.68, 19.77], [-1.56, -1.37, 29.47], [-3.88, -12.59, 28.66], [-0.84, -2.81, 27.98], [-3.99, -12.36, 26.64], [-0.94, -2.61, 25.91], [-1.79, -0.9, 25.25], [-1.05, -2.4, 23.9], [-1.9, -0.69, 23.21], [-4.23, -11.88, 22.56], [-1.99, -0.56, 21.17], [-5.96, -0.41, 20.48], [-1.11, -1.95, 19.62], [-5.09, -6.2, 29.47], [-5.93, -4.54, 28.66], [-4.37, -7.64, 27.98], [-6.04, -4.31, 26.64], [-4.48, -7.44, 25.91], [-5.32, -5.73, 25.25], [-4.59, -7.22, 23.9], [-5.45, -5.51, 23.23], [-6.29, -3.82, 22.56], [-5.56, -5.38, 21.19], [-3.6, -5.32, 20.47], [-4.93, -6.84, 19.7], [-1.93, -4.59, 29.47], [-2.77, -2.93, 28.66], [-1.21, -6.03, 27.98], [-2.88, -2.7, 26.64], [-1.32, -5.83, 25.91], [-2.16, -4.12, 25.25], [-1.43, -5.61, 23.9], [-2.29, -3.89, 23.23], [-3.12, -2.2, 22.53], [-2.36, -3.76, 21.2], [-6.33, -3.62, 20.51], [-1.61, -5.09, 19.8], [-5.46, -9.42, 29.47], [-6.3, -7.76, 28.66], [-4.75, -10.86, 27.98], [-6.41, -7.53, 26.64], [-4.85, -10.66, 25.91], [-5.7, -8.95, 25.25], [-4.95, -10.44, 23.9], [-5.82, -8.73, 23.23], [-6.65, -7.04, 22.54], [-5.9, -8.58, 21.18], [-3.91, -8.44, 20.47], [-5.04, -9.98, 19.76], [-2.3, -7.81, 29.47], [-3.14, -6.15, 28.66], [-1.59, -9.25, 27.98], [-3.25, -5.92, 26.64], [-1.69, -9.05, 25.91], [-2.54, -7.34, 25.25], [-1.8, -8.83, 23.89], [-2.66, -7.11, 23.22], [-3.51, -5.42, 22.54], [-2.76, -6.98, 21.22], [-0.91, -6.89, 20.47], [-1.96, -8.54, 19.68], [-2.67, -11.03, 29.47], [-3.51, -9.37, 28.66], [-1.96, -12.47, 27.98], [-3.62, -9.14, 26.64], [-2.06, -12.27, 25.91], [-2.91, -10.56, 25.25], [-2.17, -12.06, 23.9], [-3.02, -10.33, 23.23], [-3.87, -8.65, 22.54], [-3.06, -10.18, 21.19], [-7.05, -10.2, 20.47], [-2.44, -11.69, 19.78]], "largest_force_eV_per_A": 0.027}, "run_times": ["structure search with the learned potential PET-MAD and D3 (176 atoms): 228 s on 16 vCPUs (AMD EPYC).", "r²SCAN+rVV10 relaxation of a slab in our DFT code, 5 runs (80 to 176 atoms): 58 to 857 s each on 16 vCPUs (AMD EPYC, Intel Xeon).", "r²SCAN+rVV10 single point of a slab in our DFT code, 5 runs (80 to 176 atoms): 35 to 889 s each on 16 vCPUs (AMD EPYC, Intel Xeon)."]}